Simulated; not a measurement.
{"formula": "Hg2CdTeSe2", "space_group": "Cmc2_1", "property": "relaxed structure and formation energy", "method": {"name": "r²SCAN+rVV10", "program": "dft", "known_error": "On compounds with a large volume per atom in our tests, it missed measured formation enthalpies by 0.06 eV per atom and volumes by 1.7% on average. Its competing phases and elements may have used any of our builds. Put on one zero, their energies agreed within 0.13 meV per atom in nine of ten, but about one magnetic run in fifty ended in another state."}, "notes": ["A learned potential took the relaxation's first steps, and DFT finished it. No distortion of lower symmetry was looked for, except any that an order of spins or orbitals brings, so the crystal may be unstable against one.", "The values with spin–orbit coupling rest on a further run, with no atom moved. All the others leave it out.", "The hull is built from a list of measured and predicted phases of these elements, in the same method. Most of those were relaxed by a learned potential and then loosely by DFT, which in a few left the potential's cell as it was.", "Our list of phases has no other structure of this formula, so none was compared."], "caution": "Some of these results are doubtful; see the notes after them.", "structure": {"cell": {"a": 13.253, "b": 7.657, "c": 7.261}, "sites": [["Hg", "8b", 0.1714, 0.1624, 0], ["Cd", "4a", 0, 0.3137, 0.4726], ["Te", "4a", 0, 0.3329, 0.861], ["Se", "8b", 0.1694, 0.1632, 0.3675]], "relaxed_in": "r²SCAN+rVV10", "before_relaxation": {"source": "a calculated one from the Alexandria database", "space_group": "Cmc2_1", "cell": {"a": 13.494, "b": 7.8, "c": 7.385}, "sites": [["Hg", "8b", 0.171, 0.1613, 0], ["Cd", "4a", 0, 0.3154, 0.476], ["Te", "4a", 0, 0.333, 0.8634], ["Se", "8b", 0.1689, 0.1646, 0.369]]}}, "values": {"formation_energy_eV_per_atom": -0.337, "energy_above_hull_meV_per_atom": 43, "cohesive_energy_eV_per_atom": 2.12, "band_gap_eV": 0.0, "states_at_fermi_level_per_eV_per_atom": 0.002, "unenhanced_sommerfeld_coefficient_mJ_per_K2_per_mol_of_atoms": 0.004, "density_g_per_cm3": 7.2, "volume_Å3_per_atom": 30.7, "magnetic_order": "none", "formation_energy_with_spin_orbit_eV_per_atom": -0.344, "band_gap_with_spin_orbit_eV": 0.0, "states_at_fermi_level_with_spin_orbit_per_eV_per_atom": 0.0, "dimensions_of_bonding": 3, "is_polar": true, "nearest_neighbours_Å": {"Cd–Se": 2.64, "Hg–Se": 2.67, "Hg–Te": 2.81}, "neighbours": {"Hg": "3 Se (2 at 2.67 and 1 at 2.68 Å) and 1 Te at 2.81 Å [HgSe₃Te tetrahedron]", "Cd": "2 Se at 2.64 Å and 2 Te at 2.82 Å [CdSe₂Te₂ tetrahedron, angles 104 to 117°]", "Te": "2 Hg at 2.81 Å and 2 Cd at 2.82 Å", "Se": "1 Cd at 2.64 Å and 3 Hg (2 at 2.67 and 1 at 2.68 Å)"}, "lowest_mixture_of_other_formulas": [{"formula": "CdSe", "space_group": "P6_3mc", "share_of_atoms": 0.333, "formation_energy_eV_per_atom": -0.726, "structure_is_from": "the Materials Project"}, {"formula": "HgSe", "space_group": "P3_221", "share_of_atoms": 0.333, "formation_energy_eV_per_atom": -0.254, "structure_is_from": "the Materials Project"}, {"formula": "HgTe", "space_group": "F-43m", "share_of_atoms": 0.333, "formation_energy_eV_per_atom": -0.161, "structure_is_from": "the Materials Project"}], "energy_above_that_mixture_meV_per_atom": 43}, "notes_on_the_results": {"notes": ["The states at the Fermi level are averaged over about 0.1 eV. The mesh of k-points doesn't resolve so few, so they and the Sommerfeld coefficient are only rough.", "Through its 1 Te and 3 Se, Hg shares corners with 7 Hg (Hg–Se/Te–Hg 108 to 111°) and 5 Cd. Through its 2 Te and 2 Se, Cd shares corners with 10 Hg and 2 Cd (Cd–Te–Cd 110°).", "The formation energy is relative to solid Hg, hcp Cd, trigonal Te and trigonal Se.", "The HgSe in the mixture lies 24 meV per atom below its usual form, which is in space group F-43m (COD 9000047).", "No lower state came from starting with parallel spins.", "Any gap is under 0.05 eV, as the valence and conduction bands touch or nearly do. They are at most 0.03 eV apart.", "With spin–orbit coupling any gap is at most 0.02 eV.", "Its bands, in r²SCAN+rVV10, touch or overlap only slightly, and that functional can close a real gap."]}, "run_times": {"relaxation_and_ground_state": ["The learned potential PET-MAD, first guess at the structure, which DFT may not use (12 atoms): 13 s on 4 vCPUs (Intel Xeon).", "r²SCAN+rVV10 single point, 5 runs (12 atoms): from 17 s (3×3×3 k-mesh, spin-polarised) to 72 s (96 k-points, spin-polarised, light settings) on 4 vCPUs, summing to 3.7 min.", "r²SCAN+rVV10 relaxation (12 atoms, 5×5×5 k-mesh, 6 steps): 4.7 min on 4 vCPUs (AMD EPYC 7R43).", "r²SCAN+rVV10 single point with band energies, 2 runs (12 atoms, 120 k-points): 39 s (bands at 4 k-points) and 1.9 min (bands at 124 k-points) on 4 vCPUs (Intel Xeon 6975P-C).", "r²SCAN+rVV10 single point with band energies (12 atoms, 120 k-points, bands at 352 k-points): 5.4 min on 16 vCPUs (Intel Xeon).", "r²SCAN+rVV10 single point with density of states (12 atoms, 64 k-points, 512-point k-mesh for the density of states): 87 s on 4 vCPUs (Intel Xeon Platinum 8559C).", "r²SCAN+rVV10+SOC single point with density of states (12 atoms, 64 k-points, 512-point k-mesh for the density of states): 3.8 min on 16 vCPUs (AMD EPYC).", "r²SCAN+rVV10+SOC single point with band energies (12 atoms, 64 k-points, bands at 9 k-points): 3.8 min on 4 vCPUs (Intel Xeon Platinum 8259CL).", "Together these used 3.5 vCPU-hours."]}}